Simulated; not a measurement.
{"formula": "K5TlBr6", "space_group": "C2/m", "property": "effective masses", "method": {"name": "r²SCAN+rVV10 without spin–orbit coupling or phonons, as the bare bands' conductivity masses, averaged over each edge's carriers at 300 K", "program": "The DFT code and BoltzTraP2 26.3.1"}, "notes": ["A carrier's mass is the harmonic mean over directions.", "The distance to the next band is the least at one k-point, among the states within 0.1 eV of the edge.", "Spin–orbit coupling on its heavy atoms can change the masses markedly.", "Coordinates of k are in the reciprocal axes of the conventional cell.", "The remaining notes are on the crystal's structure and ground state.", "Without spin–orbit coupling, the gap in r²SCAN+rVV10 of a halide of Tl or Pb is typically about 10% too narrow.", "With spin–orbit coupling a gap in r²SCAN+rVV10 is usually too narrow, so it needn't be nearer the real one than the gap without."], "caution": "Some of these results are doubtful; see the notes after them.", "structure": {"cell": {"a": 8.028, "b": 13.898, "c": 8.022, "beta": 109.48}, "sites": [["K", "2a", 0, 0, 0], ["K", "4g", 0, 0.3353, 0], ["K", "4h", 0, 0.1671, 0.5], ["Tl", "2d", 0, 0.5, 0.5], ["Br", "4i", 0.2465, 0, 0.7512], ["Br", "8j", 0.2473, 0.1685, 0.2475]], "relaxed_in": "r²SCAN+rVV10", "starting_structure": "a calculated one from the Alexandria database"}, "values": {"electron_mass_mₑ": 0.9, "electron_masses_by_direction_mₑ": {"at 3° from a": 0.67, "along b": 0.69, "at 3° from the normal to the ab plane": 2.7}, "electron_density_of_states_mass_mₑ": 1.0, "effective_density_of_conduction_states_at_300_K_per_cm3": 2.7e+19, "conduction_bottom_at": "zone-boundary point k = (0, 0, 0.5)", "distance_to_the_next_conduction_band_eV": 0.48, "hole_mass_mₑ": 5.4, "hole_masses_by_direction_mₑ": {"at 6° from [101]": 2.7, "at 6° from [10−1]": 9.0, "along b": 13}, "hole_density_of_states_mass_mₑ": 6.0, "effective_density_of_valence_states_at_300_K_per_cm3": 3.7e+20, "valence_top_at": "zone-boundary point k = (0, 0, 0.5)", "distance_to_the_next_valence_band_eV": 0.72}, "ground_state": {"method": "r²SCAN+rVV10", "program": "dft", "energy_above_hull_meV_per_atom": 5, "magnetic_order": "none"}, "notes_on_the_results": {"on_the_method": {"known_error": "We have no test on bands as narrow as its holes', whose masses depend strongly on the functional, and whose real carriers often hop as small polarons."}}, "run_times": {"this_property": ["r²SCAN+rVV10 single point with band energies, 5 runs (12 atoms, 3×3×3 k-mesh): from 11 s (bands at 39 k-points) to 32 s (bands at 320 k-points) on 16 vCPUs, summing to 92 s.", "r²SCAN+rVV10 single point with band energies (12 atoms, 3×3×3 k-mesh, bands at 5 k-points): 17 s on 4 vCPUs (Intel Xeon).", "BoltzTraP2, band interpolation and Boltzmann transport (12 atoms, 3 bands, 457 irreducible k-points): 21 s on 4 vCPUs (AMD EPYC).", "Together these used 27 vCPU-minutes."]}}